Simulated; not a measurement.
{"material": "amorphous Ta₀.₉Y₀.₁O₂.₄ on GaN", "family": "amorphous insulators on GaN and silicon carbide", "design": {"channel": "GaN", "host": "Ta", "guest": "Y", "share": 0.1, "nitrogen": 0}, "what": "one periodic stack of amorphous Ta₀.₉Y₀.₁O₂.₄ and GaN(0001), with two interfaces", "formula": "Ga120Ta27Y3H18N120O81", "method": "Quenched from the melt with the learned potential PET-MAD, and partly relaxed in r²SCAN with the channel's inner planes held. The barriers use this stack's line-up, HSE06 edges for the channel, and dielectric-dependent PBE0 edges for the vibrating glass. The channel is two mirrored halves, whose backs are capped with hydrogen and face each other across a gap.", "check_against_measurements": {"summary": "Barriers for holes were compared with 18 photoemission values from three groups, mostly of simple oxides on GaN. A change of insulator within one group's values was 0.63 eV off, against 1.03 eV for predicting no change, but among the metal oxides alone it was hardly better than predicting no change. Barriers for electrons failed the same check (1.6 eV off, no better than no change), and oxynitrides, the interface's own dipole and the other properties are unchecked.", "properties": {"barrier for holes": {"bar": "missed, with an error in a change of 0.63 eV, where 0.5 was allowed and predicting no change gives 1.03", "least_change_taken_as_resolved": "0.65 eV"}}, "failed": {"barrier for electrons": "an error in a change of 1.63 eV, against a bar of 0.50 and 1.60 for predicting no change"}}, "known_limit": "Against 12 measured cases on GaN and SiC, ten of this method's conduction edges were within about 0.8 eV, as often high as low. MgO's was about 3 eV too low, and that of an oxide of Al and Ti 1.5 eV too high. So a change in the barrier for electrons between insulators was no better than predicting none.", "caveats": ["By our own rule, a cell is partly crystallised if its cations' strongest Bragg peak is over half a perfect crystal's. Glassy ones have 0.15 to 0.4 of it, and some lie between.", "The hybrid's gaps of these glasses can miss those of real films by about 2 eV either way. Silica's is 9.9 eV against a measured 8.9 (Afanas'ev and Stesmans, 2000), and MgO's barriers on GaN are 2.3 eV for holes and 0.1 for electrons, against a measured 1.2 and 2.8 (Supardan and colleagues, 2019)."], "against_photoemission": "This very pair wasn't compared. In the check's Ta₂O₅ on GaN, the insulator's conduction edge over the channel's valence edge is 0.78 eV above one group's measured value, and the barrier for holes is 0.44 eV above one group's measured value. This design may miss by another amount.", "quench_ps": 13.8, "partly_crystallised": false, "strongest_bragg_peak_of_the_cations": 0.272, "barriers_ev": {"electrons": 1.24, "holes": 1.172}, "r2scan_gap_at_one_k_point_ev": 2.431, "largest_force_left_ev_angstrom": 0.093, "structure_from_learned_potential": {"lattice_angstrom": [[9.567, 5.524, 0.0], [-9.567, 5.524, 0.0], [0.0, 0.0, 45.822]], "sites_fractional": [["Ga", 0.9988, 0.5018, 0.6123], ["Ga", 0.159, 0.8321, 0.6138], ["Ga", 0.9984, 0.0014, 0.6123], ["Ga", 0.1652, 0.3311, 0.6118], ["Ga", 0.3306, 0.6658, 0.6134], ["Ga", 0.3318, 0.1653, 0.6125], ["Ga", 0.5012, 0.4975, 0.6118], ["Ga", 0.6651, 0.8331, 0.6126], ["Ga", 0.502, 0.0018, 0.6126], ["Ga", 0.6662, 0.3328, 0.6113], ["Ga", 0.8285, 0.6682, 0.6071], ["Ga", 0.8337, 0.1672, 0.6112], ["N", 0.1659, 0.6689, 0.5991], ["N", 0.3309, 0.9969, 0.6], ["N", 0.1666, 0.1652, 0.5982], ["N", 0.3329, 0.4993, 0.5995], ["N", 0.497, 0.8323, 0.5992], ["N", 0.4983, 0.3296, 0.5973], ["N", 0.6583, 0.6664, 0.5966], ["N", 0.8311, 0.9994, 0.5982], ["N", 0.6677, 0.1675, 0.5975], ["N", 0.8317, 0.5002, 0.5979], ["N", 0.9991, 0.8361, 0.5965], ["N", 0.0003, 0.3356, 0.5981], ["Ga", 0.1668, 0.6675, 0.5563], ["Ga", 0.3328, 0.9993, 0.5565], ["Ga", 0.1668, 0.1662, 0.5557], ["Ga", 0.3335, 0.5001, 0.5562], ["Ga", 0.4995, 0.8331, 0.5563], ["Ga", 0.4997, 0.3326, 0.5554], ["Ga", 0.6645, 0.6668, 0.5548], ["Ga", 0.8331, 0.9996, 0.5557], ["Ga", 0.6668, 0.1666, 0.5554], ["Ga", 0.8332, 0.4992, 0.5552], ["Ga", 0.0013, 0.8348, 0.555], ["Ga", 0.0001, 0.3338, 0.5556], ["N", 0.0, 0.5, 0.5417], ["N", 0.1667, 0.8333, 0.5417], ["N", 0.0, 0.0, 0.5417], ["N", 0.1667, 0.3333, 0.5417], ["N", 0.3333, 0.6667, 0.5417], ["N", 0.3333, 0.1667, 0.5417], ["N", 0.5, 0.5, 0.5417], ["N", 0.6667, 0.8333, 0.5417], ["N", 0.5, 0.0, 0.5417], ["N", 0.6667, 0.3333, 0.5417], ["N", 0.8333, 0.6667, 0.5417], ["N", 0.8333, 0.1667, 0.5417], ["Ga", 0.0, 0.5, 0.499], ["Ga", 0.1667, 0.8333, 0.499], ["Ga", 0.0, 0.0, 0.499], ["Ga", 0.1667, 0.3333, 0.499], ["Ga", 0.3333, 0.6667, 0.499], ["Ga", 0.3333, 0.1667, 0.499], ["Ga", 0.5, 0.5, 0.499], ["Ga", 0.6667, 0.8333, 0.499], ["Ga", 0.5, 0.0, 0.499], ["Ga", 0.6667, 0.3333, 0.499], ["Ga", 0.8333, 0.6667, 0.499], ["Ga", 0.8333, 0.1667, 0.499], ["N", 0.1667, 0.6667, 0.485], ["N", 0.3333, 1.0, 0.485], ["N", 0.1667, 0.1667, 0.485], ["N", 0.3333, 0.5, 0.485], ["N", 0.5, 0.8333, 0.485], ["N", 0.5, 0.3333, 0.485], ["N", 0.6667, 0.6667, 0.485], ["N", 0.8333, 1.0, 0.485], ["N", 0.6667, 0.1667, 0.485], ["N", 0.8333, 0.5, 0.485], ["N", 0.0, 0.8333, 0.485], ["N", 1.0, 0.3333, 0.485], ["Ga", 0.1667, 0.6667, 0.4423], ["Ga", 0.3333, 1.0, 0.4423], ["Ga", 0.1667, 0.1667, 0.4423], ["Ga", 0.3333, 0.5, 0.4423], ["Ga", 0.5, 0.8333, 0.4423], ["Ga", 0.5, 0.3333, 0.4423], ["Ga", 0.6667, 0.6667, 0.4423], ["Ga", 0.8333, 1.0, 0.4423], ["Ga", 0.6667, 0.1667, 0.4423], ["Ga", 0.8333, 0.5, 0.4423], ["Ga", 0.0, 0.8333, 0.4423], ["Ga", 1.0, 0.3333, 0.4423], ["N", 0.0, 0.5, 0.4283], ["N", 0.1667, 0.8333, 0.4283], ["N", 0.0, 0.0, 0.4283], ["N", 0.1667, 0.3333, 0.4283], ["N", 0.3333, 0.6667, 0.4283], ["N", 0.3333, 0.1667, 0.4283], ["N", 0.5, 0.5, 0.4283], ["N", 0.6667, 0.8333, 0.4283], ["N", 0.5, 0.0, 0.4283], ["N", 0.6667, 0.3333, 0.4283], ["N", 0.8333, 0.6667, 0.4283], ["N", 0.8333, 0.1667, 0.4283], ["Ga", 0.0, 0.5, 0.3856], ["Ga", 0.1667, 0.8333, 0.3856], ["Ga", 0.0, 0.0, 0.3856], ["Ga", 0.1667, 0.3333, 0.3856], ["Ga", 0.3333, 0.6667, 0.3856], ["Ga", 0.3333, 0.1667, 0.3856], ["Ga", 0.5, 0.5, 0.3856], ["Ga", 0.6667, 0.8333, 0.3856], ["Ga", 0.5, 0.0, 0.3856], ["Ga", 0.6667, 0.3333, 0.3856], ["Ga", 0.8333, 0.6667, 0.3856], ["Ga", 0.8333, 0.1667, 0.3856], ["N", 0.1667, 0.6667, 0.3716], ["N", 0.3333, 1.0, 0.3716], ["N", 0.1667, 0.1667, 0.3716], ["N", 0.3333, 0.5, 0.3716], ["N", 0.5, 0.8333, 0.3716], ["N", 0.5, 0.3333, 0.3716], ["N", 0.6667, 0.6667, 0.3716], ["N", 0.8333, 1.0, 0.3716], ["N", 0.6667, 0.1667, 0.3716], ["N", 0.8333, 0.5, 0.3716], ["N", 0.0, 0.8333, 0.3716], ["N", 1.0, 0.3333, 0.3716], ["H", 0.3333, 1.0, 0.3494], ["H", 0.1667, 0.1667, 0.3494], ["H", 0.3333, 0.5, 0.3494], ["H", 0.5, 0.8333, 0.3494], ["H", 0.6667, 0.6667, 0.3494], ["H", 0.6667, 0.1667, 0.3494], ["H", 0.8333, 0.5, 0.3494], ["H", 0.0, 0.8333, 0.3494], ["H", 1.0, 0.3333, 0.3494], ["Ga", 0.006, 0.5041, 0.0018], ["Ga", 0.1663, 0.8352, 0.0037], ["Ga", 0.998, 0.9987, 0.999], ["Ga", 0.1673, 0.3355, 0.0008], ["Ga", 0.3346, 0.6714, 0.9993], ["Ga", 0.3349, 0.1661, 0.0], ["Ga", 0.4978, 0.4991, 0.0007], ["Ga", 0.6683, 0.839, 0.0002], ["Ga", 0.4955, 0.0011, 0.0], ["Ga", 0.6655, 0.3317, 0.9997], ["Ga", 0.8394, 0.6699, 0.9999], ["Ga", 0.8345, 0.1729, 0.9994], ["N", 0.1709, 0.6711, 0.0156], ["N", 0.335, 0.0046, 0.0155], ["N", 0.1668, 0.1666, 0.0128], ["N", 0.3324, 0.5033, 0.0139], ["N", 0.5012, 0.8374, 0.0145], ["N", 0.5006, 0.3331, 0.0143], ["N", 0.6679, 0.6682, 0.0123], ["N", 0.8358, 0.006, 0.0134], ["N", 0.665, 0.1654, 0.0138], ["N", 0.8339, 0.4994, 0.0131], ["N", 0.9997, 0.8367, 0.0155], ["N", 0.0018, 0.3339, 0.0149], ["Ga", 0.168, 0.6672, 0.0574], ["Ga", 0.3346, 0.0013, 0.0574], ["Ga", 0.1666, 0.1661, 0.0561], ["Ga", 0.333, 0.5009, 0.0565], ["Ga", 0.5, 0.834, 0.0566], ["Ga", 0.5001, 0.3328, 0.0566], ["Ga", 0.667, 0.6671, 0.056], ["Ga", 0.834, 0.0013, 0.0562], ["Ga", 0.6664, 0.1661, 0.0563], ["Ga", 0.8332, 0.4997, 0.0563], ["Ga", 0.9998, 0.8341, 0.0573], ["Ga", 0.0001, 0.3328, 0.057], ["N", 0.0, 0.5, 0.0706], ["N", 0.1667, 0.8333, 0.0706], ["N", 0.0, 0.0, 0.0706], ["N", 0.1667, 0.3333, 0.0706], ["N", 0.3333, 0.6667, 0.0706], ["N", 0.3333, 0.1667, 0.0706], ["N", 0.5, 0.5, 0.0706], ["N", 0.6667, 0.8333, 0.0706], ["N", 0.5, 0.0, 0.0706], ["N", 0.6667, 0.3333, 0.0706], ["N", 0.8333, 0.6667, 0.0706], ["N", 0.8333, 0.1667, 0.0706], ["Ga", 0.0, 0.5, 0.1134], ["Ga", 0.1667, 0.8333, 0.1134], ["Ga", 0.0, 0.0, 0.1134], ["Ga", 0.1667, 0.3333, 0.1134], ["Ga", 0.3333, 0.6667, 0.1134], ["Ga", 0.3333, 0.1667, 0.1134], ["Ga", 0.5, 0.5, 0.1134], ["Ga", 0.6667, 0.8333, 0.1134], ["Ga", 0.5, 0.0, 0.1134], ["Ga", 0.6667, 0.3333, 0.1134], ["Ga", 0.8333, 0.6667, 0.1134], ["Ga", 0.8333, 0.1667, 0.1134], ["N", 0.1667, 0.6667, 0.1273], ["N", 0.3333, 1.0, 0.1273], ["N", 0.1667, 0.1667, 0.1273], ["N", 0.3333, 0.5, 0.1273], ["N", 0.5, 0.8333, 0.1273], ["N", 0.5, 0.3333, 0.1273], ["N", 0.6667, 0.6667, 0.1273], ["N", 0.8333, 1.0, 0.1273], ["N", 0.6667, 0.1667, 0.1273], ["N", 0.8333, 0.5, 0.1273], ["N", 0.0, 0.8333, 0.1273], ["N", 1.0, 0.3333, 0.1273], ["Ga", 0.1667, 0.6667, 0.17], ["Ga", 0.3333, 1.0, 0.17], ["Ga", 0.1667, 0.1667, 0.17], ["Ga", 0.3333, 0.5, 0.17], ["Ga", 0.5, 0.8333, 0.17], ["Ga", 0.5, 0.3333, 0.17], ["Ga", 0.6667, 0.6667, 0.17], ["Ga", 0.8333, 1.0, 0.17], ["Ga", 0.6667, 0.1667, 0.17], ["Ga", 0.8333, 0.5, 0.17], ["Ga", 0.0, 0.8333, 0.17], ["Ga", 1.0, 0.3333, 0.17], ["N", 0.0, 0.5, 0.184], ["N", 0.1667, 0.8333, 0.184], ["N", 0.0, 0.0, 0.184], ["N", 0.1667, 0.3333, 0.184], ["N", 0.3333, 0.6667, 0.184], ["N", 0.3333, 0.1667, 0.184], ["N", 0.5, 0.5, 0.184], ["N", 0.6667, 0.8333, 0.184], ["N", 0.5, 0.0, 0.184], ["N", 0.6667, 0.3333, 0.184], ["N", 0.8333, 0.6667, 0.184], ["N", 0.8333, 0.1667, 0.184], ["Ga", 0.0, 0.5, 0.2267], ["Ga", 0.1667, 0.8333, 0.2267], ["Ga", 0.0, 0.0, 0.2267], ["Ga", 0.1667, 0.3333, 0.2267], ["Ga", 0.3333, 0.6667, 0.2267], ["Ga", 0.3333, 0.1667, 0.2267], ["Ga", 0.5, 0.5, 0.2267], ["Ga", 0.6667, 0.8333, 0.2267], ["Ga", 0.5, 0.0, 0.2267], ["Ga", 0.6667, 0.3333, 0.2267], ["Ga", 0.8333, 0.6667, 0.2267], ["Ga", 0.8333, 0.1667, 0.2267], ["N", 0.1667, 0.6667, 0.2407], ["N", 0.3333, 1.0, 0.2407], ["N", 0.1667, 0.1667, 0.2407], ["N", 0.3333, 0.5, 0.2407], ["N", 0.5, 0.8333, 0.2407], ["N", 0.5, 0.3333, 0.2407], ["N", 0.6667, 0.6667, 0.2407], ["N", 0.8333, 1.0, 0.2407], ["N", 0.6667, 0.1667, 0.2407], ["N", 0.8333, 0.5, 0.2407], ["N", 0.0, 0.8333, 0.2407], ["N", 1.0, 0.3333, 0.2407], ["H", 0.3333, 1.0, 0.2629], ["H", 0.1667, 0.1667, 0.2629], ["H", 0.3333, 0.5, 0.2629], ["H", 0.5, 0.8333, 0.2629], ["H", 0.6667, 0.6667, 0.2629], ["H", 0.6667, 0.1667, 0.2629], ["H", 0.8333, 0.5, 0.2629], ["H", 0.0, 0.8333, 0.2629], ["H", 1.0, 0.3333, 0.2629], ["O", 0.8413, 0.179, 0.6519], ["O", 0.1912, 0.4265, 0.8126], ["O", 0.9007, 0.6413, 0.6909], ["Ta", 0.4978, 0.317, 0.6732], ["O", 0.0105, 0.435, 0.8525], ["Ta", 0.947, 0.8177, 0.6694], ["O", 0.652, 0.0561, 0.9169], ["O", 0.4509, 0.384, 0.7083], ["O", 0.8482, 0.2331, 0.9608], ["O", 0.1846, 0.1756, 0.9097], ["O", 0.5603, 0.2109, 0.7], ["O", 0.1393, 0.2964, 0.6512], ["Y", 0.4792, 0.8513, 0.7539], ["O", 0.4334, 0.4695, 0.7677], ["O", 0.5235, 0.4673, 0.6505], ["O", 0.6445, 0.3281, 0.9016], ["Y", 0.6721, 0.9428, 0.8713], ["Ta", 0.0072, 0.2697, 0.679], ["O", 0.4369, 0.4157, 0.9065], ["O", 0.9838, 0.9902, 0.6524], ["O", 0.6445, 0.3029, 0.9598], ["O", 0.9963, 0.5064, 0.6522], ["O", 0.0993, 0.8785, 0.9154], ["O", 0.1587, 0.6796, 0.7075], ["O", 0.9064, 0.6459, 0.8408], ["O", 0.6295, 0.7759, 0.739], ["O", 0.1947, 0.4901, 0.9102], ["O", 0.4922, 0.9657, 0.7938], ["Ta", 0.3152, 0.3058, 0.9384], ["O", 0.7326, 0.8118, 0.8447], ["O", 0.66, 0.3189, 0.6521], ["O", 0.6076, 0.0996, 0.8604], ["O", 0.908, 0.3775, 0.8061], ["O", 0.3846, 0.7064, 0.9605], ["Ta", 0.1026, 0.7017, 0.7563], ["O", 0.9199, 0.5099, 0.7354], ["O", 0.9722, 0.9736, 0.9589], ["O", 0.8896, 0.6994, 0.9614], ["O", 0.6587, 0.8462, 0.6531], ["O", 0.8582, 0.3217, 0.6941], ["Ta", 0.5117, 0.5487, 0.7302], ["O", 0.1583, 0.3169, 0.756], ["O", 0.3339, 0.975, 0.8407], ["O", 0.3289, 0.2116, 0.7883], ["O", 0.4714, 0.9952, 0.9587], ["O", 0.9982, 0.165, 0.7106], ["Y", 0.3123, 0.6729, 0.8834], ["O", 0.1919, 0.6869, 0.847], ["Ta", 0.723, 0.2434, 0.9312], ["O", 0.695, 0.5901, 0.7385], ["Ta", 0.0203, 0.1272, 0.8881], ["O", 0.3846, 0.0987, 0.9002], ["O", 0.8434, 0.2403, 0.7536], ["O", 0.1598, 0.7448, 0.7991], ["O", 0.352, 0.5959, 0.7351], ["O", 0.1932, 0.8618, 0.965], ["O", 0.1352, 0.2437, 0.8554], ["Ta", 0.0119, 0.2814, 0.8329], ["O", 0.4516, 0.4434, 0.9627], ["O", 0.4541, 0.8307, 0.7035], ["O", 0.8117, 0.7562, 0.7899], ["O", 0.6444, 0.3386, 0.7752], ["Ta", 0.0185, 0.5805, 0.8257], ["O", 0.965, 0.2119, 0.9139], ["O", 0.6981, 0.03, 0.7021], ["O", 0.6706, 0.8722, 0.9606], ["O", 0.3161, 0.6562, 0.6538], ["O", 0.9982, 0.7927, 0.7435], ["Ta", 0.8266, 0.787, 0.7497], ["O", 0.5014, 0.6358, 0.6919], ["Ta", 0.9728, 0.1758, 0.7556], ["O", 0.8225, 0.8375, 0.7013], ["O", 0.9666, 0.1733, 0.7975], ["Ta", 0.3112, 0.646, 0.694], ["Ta", 0.9244, 0.8306, 0.932], ["O", 0.1667, 0.3224, 0.9585], ["Ta", 0.2867, 0.9583, 0.9321], ["O", 0.8934, 0.9809, 0.7541], ["Ta", 0.3595, 0.8343, 0.8182], ["Ta", 0.521, 0.8581, 0.9391], ["Ta", 0.6491, 0.8402, 0.6927], ["Ta", 0.6295, 0.4901, 0.8997], ["O", 0.5055, 0.2794, 0.8359], ["O", 0.3327, 0.8351, 0.914], ["O", 0.8923, 0.937, 0.8978], ["Ta", 0.6708, 0.16, 0.6783], ["O", 0.8919, 0.398, 0.9173], ["O", 0.3761, 0.694, 0.7904], ["O", 0.8091, 0.7028, 0.6452], ["O", 0.5309, 0.7747, 0.9036], ["O", 0.5438, 0.0339, 0.6518], ["O", 0.9251, 0.5865, 0.7862], ["Ta", 0.0475, 0.3951, 0.935], ["Ta", 0.4624, 0.1278, 0.8619], ["O", 0.1288, 0.451, 0.6955], ["O", 0.1079, 0.8262, 0.6527], ["Ta", 0.8348, 0.3983, 0.7694], ["O", 0.4633, 0.8085, 0.8477], ["O", 0.3228, 0.1539, 0.9572], ["Ta", 0.4958, 0.3441, 0.7974], ["O", 0.5774, 0.5384, 0.8117], ["O", 0.2806, 0.8401, 0.7501], ["O", 0.3501, 0.1783, 0.6533], ["O", 0.8792, 0.1275, 0.8578], ["Ta", 0.2647, 0.4978, 0.7762], ["O", 0.6576, 0.5396, 0.8623], ["Ta", 0.9774, 0.5283, 0.6924], ["O", 0.1222, 0.537, 0.7645], ["O", 0.0706, 0.5177, 0.9647], ["O", 0.7509, 0.6623, 0.9161], ["Ta", 0.7457, 0.6721, 0.8283]]}, "structure_after_r2scan": {"lattice_angstrom": [[9.567, 5.524, 0.0], [-9.567, 5.524, 0.0], [0.0, 0.0, 45.822]], "sites_fractional": [["Ga", 0.9992, 0.5009, 0.6125], ["Ga", 0.1605, 0.8316, 0.6137], ["Ga", 0.9987, 0.0002, 0.6125], ["Ga", 0.1655, 0.3299, 0.6118], ["Ga", 0.3312, 0.6649, 0.6135], ["Ga", 0.332, 0.1641, 0.6122], ["Ga", 0.5021, 0.4962, 0.6121], ["Ga", 0.6656, 0.8323, 0.6127], ["Ga", 0.5024, 0.0005, 0.6125], ["Ga", 0.6668, 0.3317, 0.6112], ["Ga", 0.8296, 0.6673, 0.6073], ["Ga", 0.8344, 0.1665, 0.6109], ["N", 0.1665, 0.6679, 0.5991], ["N", 0.3319, 0.9963, 0.5997], ["N", 0.1667, 0.1641, 0.5981], ["N", 0.3338, 0.4985, 0.5997], ["N", 0.4977, 0.8312, 0.5992], ["N", 0.499, 0.3287, 0.5973], ["N", 0.6597, 0.6657, 0.597], ["N", 0.8315, 0.9984, 0.5982], ["N", 0.6681, 0.1664, 0.5974], ["N", 0.8323, 0.4992, 0.5979], ["N", 0.9999, 0.8353, 0.5967], ["N", 0.001, 0.3351, 0.598], ["Ga", 0.1669, 0.6674, 0.5563], ["Ga", 0.3329, 0.9992, 0.5564], ["Ga", 0.1667, 0.166, 0.5557], ["Ga", 0.3336, 0.5001, 0.5564], ["Ga", 0.4996, 0.8329, 0.5563], ["Ga", 0.4998, 0.3326, 0.5553], ["Ga", 0.6647, 0.6668, 0.555], ["Ga", 0.8332, 0.9994, 0.5558], ["Ga", 0.6668, 0.1665, 0.5554], ["Ga", 0.8334, 0.4992, 0.5553], ["Ga", 0.0013, 0.8348, 0.555], ["Ga", 0.0002, 0.3338, 0.5556], ["N", 0.0, 0.5, 0.5417], ["N", 0.1667, 0.8333, 0.5417], ["N", 0.0, 0.0, 0.5417], ["N", 0.1667, 0.3333, 0.5417], ["N", 0.3333, 0.6667, 0.5417], ["N", 0.3333, 0.1667, 0.5417], ["N", 0.5, 0.5, 0.5417], ["N", 0.6667, 0.8333, 0.5417], ["N", 0.5, 0.0, 0.5417], ["N", 0.6667, 0.3333, 0.5417], ["N", 0.8333, 0.6667, 0.5417], ["N", 0.8333, 0.1667, 0.5417], ["Ga", 0.0, 0.5, 0.499], ["Ga", 0.1667, 0.8333, 0.499], ["Ga", 0.0, 0.0, 0.499], ["Ga", 0.1667, 0.3333, 0.499], ["Ga", 0.3333, 0.6667, 0.499], ["Ga", 0.3333, 0.1667, 0.499], ["Ga", 0.5, 0.5, 0.499], ["Ga", 0.6667, 0.8333, 0.499], ["Ga", 0.5, 0.0, 0.499], ["Ga", 0.6667, 0.3333, 0.499], ["Ga", 0.8333, 0.6667, 0.499], ["Ga", 0.8333, 0.1667, 0.499], ["N", 0.1667, 0.6667, 0.485], ["N", 0.3333, 1.0, 0.485], ["N", 0.1667, 0.1667, 0.485], ["N", 0.3333, 0.5, 0.485], ["N", 0.5, 0.8333, 0.485], ["N", 0.5, 0.3333, 0.485], ["N", 0.6667, 0.6667, 0.485], ["N", 0.8333, 1.0, 0.485], ["N", 0.6667, 0.1667, 0.485], ["N", 0.8333, 0.5, 0.485], ["N", 0.0, 0.8333, 0.485], ["N", 1.0, 0.3333, 0.485], ["Ga", 0.1667, 0.6667, 0.4423], ["Ga", 0.3333, 1.0, 0.4423], ["Ga", 0.1667, 0.1667, 0.4423], ["Ga", 0.3333, 0.5, 0.4423], ["Ga", 0.5, 0.8333, 0.4423], ["Ga", 0.5, 0.3333, 0.4423], ["Ga", 0.6667, 0.6667, 0.4423], ["Ga", 0.8333, 1.0, 0.4423], ["Ga", 0.6667, 0.1667, 0.4423], ["Ga", 0.8333, 0.5, 0.4423], ["Ga", 0.0, 0.8333, 0.4423], ["Ga", 1.0, 0.3333, 0.4423], ["N", 0.0, 0.5, 0.4283], ["N", 0.1667, 0.8333, 0.4283], ["N", 0.0, 0.0, 0.4283], ["N", 0.1667, 0.3333, 0.4283], ["N", 0.3333, 0.6667, 0.4283], ["N", 0.3333, 0.1667, 0.4283], ["N", 0.5, 0.5, 0.4283], ["N", 0.6667, 0.8333, 0.4283], ["N", 0.5, 0.0, 0.4283], ["N", 0.6667, 0.3333, 0.4283], ["N", 0.8333, 0.6667, 0.4283], ["N", 0.8333, 0.1667, 0.4283], ["Ga", 0.0, 0.5, 0.3856], ["Ga", 0.1667, 0.8333, 0.3856], ["Ga", 0.0, 0.0, 0.3856], ["Ga", 0.1667, 0.3333, 0.3856], ["Ga", 0.3333, 0.6667, 0.3856], ["Ga", 0.3333, 0.1667, 0.3856], ["Ga", 0.5, 0.5, 0.3856], ["Ga", 0.6667, 0.8333, 0.3856], ["Ga", 0.5, 0.0, 0.3856], ["Ga", 0.6667, 0.3333, 0.3856], ["Ga", 0.8333, 0.6667, 0.3856], ["Ga", 0.8333, 0.1667, 0.3856], ["N", 0.1667, 0.6667, 0.3716], ["N", 0.3333, 1.0, 0.3716], ["N", 0.1667, 0.1667, 0.3716], ["N", 0.3333, 0.5, 0.3716], ["N", 0.5, 0.8333, 0.3716], ["N", 0.5, 0.3333, 0.3716], ["N", 0.6667, 0.6667, 0.3716], ["N", 0.8333, 1.0, 0.3716], ["N", 0.6667, 0.1667, 0.3716], ["N", 0.8333, 0.5, 0.3716], ["N", 0.0, 0.8333, 0.3716], ["N", 1.0, 0.3333, 0.3716], ["H", 0.3333, 1.0, 0.3494], ["H", 0.1667, 0.1667, 0.3494], ["H", 0.3333, 0.5, 0.3494], ["H", 0.5, 0.8333, 0.3494], ["H", 0.6667, 0.6667, 0.3494], ["H", 0.6667, 0.1667, 0.3494], ["H", 0.8333, 0.5, 0.3494], ["H", 0.0, 0.8333, 0.3494], ["H", 1.0, 0.3333, 0.3494], ["Ga", 0.0063, 0.5037, 0.0017], ["Ga", 0.1665, 0.8348, 0.0036], ["Ga", 0.9979, 0.9975, 0.9991], ["Ga", 0.167, 0.3341, 0.0009], ["Ga", 0.3353, 0.6707, 0.9994], ["Ga", 0.335, 0.1654, 0.9998], ["Ga", 0.4976, 0.4976, 0.0002], ["Ga", 0.6684, 0.8383, 0.0003], ["Ga", 0.4955, 0.0001, 0.9999], ["Ga", 0.6656, 0.3309, 0.9999], ["Ga", 0.8398, 0.6689, 0.0], ["Ga", 0.8344, 0.172, 0.9996], ["N", 0.1713, 0.6704, 0.0154], ["N", 0.3354, 0.0044, 0.0154], ["N", 0.1671, 0.1656, 0.0128], ["N", 0.3327, 0.5021, 0.0138], ["N", 0.5017, 0.8371, 0.0146], ["N", 0.5005, 0.3321, 0.0142], ["N", 0.6678, 0.6671, 0.0121], ["N", 0.8361, 0.0053, 0.0135], ["N", 0.6652, 0.1646, 0.0138], ["N", 0.8344, 0.4986, 0.0132], ["N", 0.0001, 0.8361, 0.0156], ["N", 0.0021, 0.3334, 0.0149], ["Ga", 0.168, 0.6671, 0.0573], ["Ga", 0.3346, 0.0014, 0.0573], ["Ga", 0.1666, 0.1659, 0.0561], ["Ga", 0.3331, 0.5007, 0.0565], ["Ga", 0.5, 0.8341, 0.0566], ["Ga", 0.5, 0.3327, 0.0566], ["Ga", 0.6668, 0.6668, 0.0559], ["Ga", 0.8341, 0.0013, 0.0562], ["Ga", 0.6663, 0.1659, 0.0564], ["Ga", 0.8333, 0.4996, 0.0563], ["Ga", 0.9998, 0.8341, 0.0573], ["Ga", 0.0001, 0.3328, 0.057], ["N", 0.0, 0.5, 0.0706], ["N", 0.1667, 0.8333, 0.0706], ["N", 0.0, 0.0, 0.0706], ["N", 0.1667, 0.3333, 0.0706], ["N", 0.3333, 0.6667, 0.0706], ["N", 0.3333, 0.1667, 0.0706], ["N", 0.5, 0.5, 0.0706], ["N", 0.6667, 0.8333, 0.0706], ["N", 0.5, 0.0, 0.0706], ["N", 0.6667, 0.3333, 0.0706], ["N", 0.8333, 0.6667, 0.0706], ["N", 0.8333, 0.1667, 0.0706], ["Ga", 0.0, 0.5, 0.1134], ["Ga", 0.1667, 0.8333, 0.1134], ["Ga", 0.0, 0.0, 0.1134], ["Ga", 0.1667, 0.3333, 0.1134], ["Ga", 0.3333, 0.6667, 0.1134], ["Ga", 0.3333, 0.1667, 0.1134], ["Ga", 0.5, 0.5, 0.1134], ["Ga", 0.6667, 0.8333, 0.1134], ["Ga", 0.5, 0.0, 0.1134], ["Ga", 0.6667, 0.3333, 0.1134], ["Ga", 0.8333, 0.6667, 0.1134], ["Ga", 0.8333, 0.1667, 0.1134], ["N", 0.1667, 0.6667, 0.1273], ["N", 0.3333, 1.0, 0.1273], ["N", 0.1667, 0.1667, 0.1273], ["N", 0.3333, 0.5, 0.1273], ["N", 0.5, 0.8333, 0.1273], ["N", 0.5, 0.3333, 0.1273], ["N", 0.6667, 0.6667, 0.1273], ["N", 0.8333, 1.0, 0.1273], ["N", 0.6667, 0.1667, 0.1273], ["N", 0.8333, 0.5, 0.1273], ["N", 0.0, 0.8333, 0.1273], ["N", 1.0, 0.3333, 0.1273], ["Ga", 0.1667, 0.6667, 0.17], ["Ga", 0.3333, 1.0, 0.17], ["Ga", 0.1667, 0.1667, 0.17], ["Ga", 0.3333, 0.5, 0.17], ["Ga", 0.5, 0.8333, 0.17], ["Ga", 0.5, 0.3333, 0.17], ["Ga", 0.6667, 0.6667, 0.17], ["Ga", 0.8333, 1.0, 0.17], ["Ga", 0.6667, 0.1667, 0.17], ["Ga", 0.8333, 0.5, 0.17], ["Ga", 0.0, 0.8333, 0.17], ["Ga", 1.0, 0.3333, 0.17], ["N", 0.0, 0.5, 0.184], ["N", 0.1667, 0.8333, 0.184], ["N", 0.0, 0.0, 0.184], ["N", 0.1667, 0.3333, 0.184], ["N", 0.3333, 0.6667, 0.184], ["N", 0.3333, 0.1667, 0.184], ["N", 0.5, 0.5, 0.184], ["N", 0.6667, 0.8333, 0.184], ["N", 0.5, 0.0, 0.184], ["N", 0.6667, 0.3333, 0.184], ["N", 0.8333, 0.6667, 0.184], ["N", 0.8333, 0.1667, 0.184], ["Ga", 0.0, 0.5, 0.2267], ["Ga", 0.1667, 0.8333, 0.2267], ["Ga", 0.0, 0.0, 0.2267], ["Ga", 0.1667, 0.3333, 0.2267], ["Ga", 0.3333, 0.6667, 0.2267], ["Ga", 0.3333, 0.1667, 0.2267], ["Ga", 0.5, 0.5, 0.2267], ["Ga", 0.6667, 0.8333, 0.2267], ["Ga", 0.5, 0.0, 0.2267], ["Ga", 0.6667, 0.3333, 0.2267], ["Ga", 0.8333, 0.6667, 0.2267], ["Ga", 0.8333, 0.1667, 0.2267], ["N", 0.1667, 0.6667, 0.2407], ["N", 0.3333, 1.0, 0.2407], ["N", 0.1667, 0.1667, 0.2407], ["N", 0.3333, 0.5, 0.2407], ["N", 0.5, 0.8333, 0.2407], ["N", 0.5, 0.3333, 0.2407], ["N", 0.6667, 0.6667, 0.2407], ["N", 0.8333, 1.0, 0.2407], ["N", 0.6667, 0.1667, 0.2407], ["N", 0.8333, 0.5, 0.2407], ["N", 0.0, 0.8333, 0.2407], ["N", 1.0, 0.3333, 0.2407], ["H", 0.3333, 1.0, 0.2629], ["H", 0.1667, 0.1667, 0.2629], ["H", 0.3333, 0.5, 0.2629], ["H", 0.5, 0.8333, 0.2629], ["H", 0.6667, 0.6667, 0.2629], ["H", 0.6667, 0.1667, 0.2629], ["H", 0.8333, 0.5, 0.2629], ["H", 0.0, 0.8333, 0.2629], ["H", 1.0, 0.3333, 0.2629], ["O", 0.8408, 0.1758, 0.6515], ["O", 0.1906, 0.4181, 0.8125], ["O", 0.9099, 0.643, 0.6917], ["Ta", 0.4968, 0.3104, 0.6729], ["O", 0.0103, 0.4289, 0.8526], ["Ta", 0.9516, 0.8154, 0.6695], ["O", 0.6508, 0.05, 0.9172], ["O", 0.4488, 0.3761, 0.708], ["O", 0.8465, 0.2279, 0.9607], ["O", 0.1822, 0.1676, 0.9102], ["O", 0.5606, 0.2057, 0.6996], ["O", 0.1382, 0.2918, 0.6509], ["Y", 0.4804, 0.8437, 0.7549], ["O", 0.4373, 0.4628, 0.7674], ["O", 0.5237, 0.4627, 0.6506], ["O", 0.6403, 0.3216, 0.9019], ["Y", 0.6708, 0.9349, 0.8711], ["Ta", 0.0071, 0.2639, 0.6791], ["O", 0.4315, 0.4107, 0.9059], ["O", 0.9829, 0.9863, 0.6525], ["O", 0.6462, 0.3025, 0.9601], ["O", 0.9974, 0.5055, 0.6523], ["O", 0.0969, 0.8708, 0.9152], ["O", 0.1617, 0.6737, 0.7089], ["O", 0.9023, 0.639, 0.8396], ["O", 0.6304, 0.7686, 0.7385], ["O", 0.1938, 0.482, 0.9107], ["O", 0.4951, 0.9564, 0.7947], ["Ta", 0.3118, 0.3022, 0.9382], ["O", 0.7332, 0.8084, 0.8436], ["O", 0.6605, 0.3147, 0.6519], ["O", 0.6074, 0.0916, 0.8607], ["O", 0.909, 0.3724, 0.8061], ["O", 0.3845, 0.7046, 0.9608], ["Ta", 0.1053, 0.6942, 0.756], ["O", 0.9191, 0.5011, 0.7352], ["O", 0.9727, 0.9691, 0.9591], ["O", 0.8929, 0.6956, 0.9619], ["O", 0.6604, 0.841, 0.6533], ["O", 0.8599, 0.3168, 0.6937], ["Ta", 0.5126, 0.5413, 0.7297], ["O", 0.1596, 0.3068, 0.7567], ["O", 0.336, 0.9703, 0.8404], ["O", 0.3261, 0.2085, 0.7909], ["O", 0.4722, 0.9937, 0.9586], ["O", 0.9999, 0.1614, 0.7109], ["Y", 0.3101, 0.6651, 0.8837], ["O", 0.189, 0.6823, 0.8479], ["Ta", 0.7196, 0.2381, 0.9313], ["O", 0.6971, 0.5829, 0.7366], ["Ta", 0.0184, 0.1202, 0.8883], ["O", 0.383, 0.0924, 0.9], ["O", 0.8443, 0.2332, 0.7537], ["O", 0.1618, 0.7351, 0.7992], ["O", 0.3532, 0.588, 0.7351], ["O", 0.1929, 0.8592, 0.965], ["O", 0.1357, 0.2396, 0.8562], ["Ta", 0.0134, 0.2763, 0.8331], ["O", 0.4509, 0.4403, 0.9623], ["O", 0.4562, 0.8254, 0.7042], ["O", 0.8005, 0.7377, 0.7887], ["O", 0.644, 0.3329, 0.7759], ["Ta", 0.0174, 0.5751, 0.8256], ["O", 0.9641, 0.2051, 0.9143], ["O", 0.7001, 0.0257, 0.7016], ["O", 0.6702, 0.869, 0.9607], ["O", 0.3171, 0.6566, 0.654], ["O", 0.0002, 0.7858, 0.7441], ["Ta", 0.8274, 0.7784, 0.749], ["O", 0.5003, 0.6296, 0.6915], ["Ta", 0.9731, 0.1677, 0.756], ["O", 0.8244, 0.8327, 0.7014], ["O", 0.9644, 0.1665, 0.7978], ["Ta", 0.3149, 0.6419, 0.6941], ["Ta", 0.9234, 0.8253, 0.9323], ["O", 0.1632, 0.317, 0.9589], ["Ta", 0.285, 0.9537, 0.9318], ["O", 0.8957, 0.9729, 0.7545], ["Ta", 0.3582, 0.8258, 0.8186], ["Ta", 0.521, 0.8552, 0.939], ["Ta", 0.6507, 0.8356, 0.693], ["Ta", 0.6253, 0.4845, 0.9008], ["O", 0.5125, 0.2759, 0.8362], ["O", 0.3319, 0.83, 0.9142], ["O", 0.8899, 0.9297, 0.8982], ["Ta", 0.6711, 0.1549, 0.6779], ["O", 0.8886, 0.391, 0.9171], ["O", 0.3763, 0.6845, 0.791], ["O", 0.8142, 0.6965, 0.6458], ["O", 0.5291, 0.7689, 0.9039], ["O", 0.5432, 0.0282, 0.6516], ["O", 0.9292, 0.5806, 0.7856], ["Ta", 0.0442, 0.3887, 0.9351], ["Ta", 0.4642, 0.1227, 0.8618], ["O", 0.1307, 0.4472, 0.6949], ["O", 0.1132, 0.827, 0.6527], ["Ta", 0.8342, 0.3905, 0.7695], ["O", 0.4606, 0.7982, 0.8483], ["O", 0.3216, 0.1513, 0.9572], ["Ta", 0.4954, 0.3396, 0.7981], ["O", 0.5647, 0.5293, 0.814], ["O", 0.2833, 0.836, 0.7514], ["O", 0.3487, 0.1729, 0.653], ["O", 0.879, 0.121, 0.8581], ["Ta", 0.2667, 0.4896, 0.7761], ["O", 0.6597, 0.5395, 0.8637], ["Ta", 0.9805, 0.5245, 0.6928], ["O", 0.1245, 0.5291, 0.7641], ["O", 0.0667, 0.5133, 0.9643], ["O", 0.7462, 0.6551, 0.9179], ["Ta", 0.7394, 0.6633, 0.8283]]}, "definitions": "The barrier for holes is the channel's valence edge less the insulator's, and that for electrons is the insulator's conduction edge less the channel's. By our own rule, the glass's valence edge passes over one filled level for every 20 anions, which in oxides usually puts it 0.2 to 0.7 eV under the highest, and with nitrogen can put it further. Its conduction edge passes over up to as many empty levels that are spread over fewer than ten atoms.", "run_times": ["r²SCAN and HSE06 on the channel's crystal (4 atoms): 11 s on 16 vCPUs (Intel Xeon).", "melt, quench and vibrations of the glass with PET-MAD, 6 runs (102 atoms): 2,096 to 2,597 s each on 4 vCPUs (AMD EPYC).", "r²SCAN relaxation of the glass in the DFT code, 6 runs (102 atoms): 348 to 755 s each on 16 vCPUs (AMD EPYC).", "levels of the glass in the DFT code, once with HSE06 and twice with dielectric-dependent PBE0, 6 runs (102 atoms): 241 to 563 s each on 16 vCPUs (AMD EPYC).", "melt and quench of the insulator on the channel with PET-MAD, 10 runs (279 atoms): 862 to 1,894 s each on 16 vCPUs (AMD EPYC, Intel Xeon).", "r²SCAN relaxation of the stack in the DFT code, 10 runs (369 atoms): 432 to 1,360 s each on 16 vCPUs (AMD EPYC, Intel Xeon)."]}